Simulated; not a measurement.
{"formula": "MoS2", "space_group": "R3m", "property": "a dopant's or impurity's charge states, levels and formation energy", "of": {"defect": "I on S's site", "site": ["S", "3a", 0, 0, 0.417]}, "series": ["Guests on S's site in MoS2 (R3m)", "I on S's site in different crystals"], "results": {"r²SCAN+rVV10": {"method": {"name": "r²SCAN+rVV10 supercell at one k-point, searched from several starting structures in PBEsol, corrected for its size, and set against HSE06's band edges, with the energies of the states that are stable or nearly so from a larger supercell of 96 atoms at four k-points", "program": "VASP 6.6.1 for the supercells and the alignment of the band edges, and our DFT code for the host's permittivities, gap in HSE06 and competing phases, with our own scripts for the search, the relaxations and the size correction", "known_error": "As it's run here, 16 levels of single donors were 0.12 eV from measured ones on average, or 39% of their mean depth. It gave no value for 4 more, which may be the harder ones. The tests of the method as it's run here weren't blind: the calculation, and our rules for which values count, were refined after results on those cases had been seen, though nothing was fitted to them. With earlier builds and no larger supercell, a blind test missed our pass mark on 20 donors, whose depths were 0.15 eV from measured ones on average (75% of the mean depth). Formation energies were checked only for 8 interstitial 3d metals in Si, and were 0.43 eV (16%) from measured ones on average, and mostly too low.", "formation_energies": "They are VASP's, all lowered by 0.01 eV, which is our DFT code's difference from it on single points at a charge of +1, each with its own elements. That is because VASP's PAW files here are lighter."}, "values": {"host_band_gap_in_HSE06_eV": 1.43, "stable_charges": [1, 0, -1], "transition_levels": [{"charges": "+1/0", "above_valence_band_eV": 1.02, "below_conduction_band_eV": 0.4}, {"charges": "0/-1", "above_valence_band_eV": 1.31, "below_conduction_band_eV": 0.11}], "formation_energy_with_fermi_level_at_valence_band_top_eV": {"+1": 1.13, "0": 2.16, "-1": 3.47}, "formation_energy_with_fermi_level_in_mid_gap_eV": 1.85, "growth_for_these_energies": {"favours_the_defect": "most", "chemical_potentials_from_elements_at_0_K_eV": {"I": -1.06, "S": -1.49}, "in_equilibrium_with": ["I₂ gas at 1000 K and 1 bar", "elemental Mo"]}, "unpaired_electrons": {"+1": 0, "0": 1, "-1": 2}, "capture_of_a_carrier": {"check_of_the_relaxation_energy": {"method": "r²SCAN+rVV10 in VASP, on its own structures, corrected for each cell's size", "in_the_first_supercell_at_one_k_point_eV": 0.05, "in_96_atoms_with_four_k_points_eV": 0.09}, "charge_before": 0, "captures": "hole", "zero_phonon_line_eV": 1.02, "relaxation_energy_eV": 0.05, "mean_phonon_energy_meV": null, "huang_rhys_factor": null, "classical_barrier_to_nonradiative_capture_eV": null, "emission_peak_if_radiative_eV": 0.98, "emission_width_at_300_K_eV": 0.12}}, "bader_charges": {"method": "Bader's partition of r²SCAN+rVV10's density in our DFT code, on VASP's structures and spins, in units of e. They are usually much smaller than formal charges.", "by_the_cell's_charge": {"+1": {"guest": -0.06, "atom_that_it_replaces": -0.66, "nearest_neighbours": [{"element": "Mo", "count": 3, "mean_charge": 1.26, "in_the_perfect_crystal": 1.33}, {"element": "S", "count": 9, "mean_charge": -0.67, "in_the_perfect_crystal": -0.66}]}, "0": {"guest": -0.12, "atom_that_it_replaces": -0.66, "nearest_neighbours": [{"element": "Mo", "count": 3, "mean_charge": 1.23, "in_the_perfect_crystal": 1.33}, {"element": "S", "count": 9, "mean_charge": -0.69, "in_the_perfect_crystal": -0.66}]}, "−1": {"guest": -0.18, "atom_that_it_replaces": -0.66, "nearest_neighbours": [{"element": "Mo", "count": 3, "mean_charge": 1.2, "in_the_perfect_crystal": 1.33}, {"element": "S", "count": 9, "mean_charge": -0.7, "in_the_perfect_crystal": -0.66}]}}}, "second_code": {"method": "Our DFT code repeated the stable states in r²SCAN+rVV10 as single points on VASP's structures and spins, with its own PAW files and its own energies of the elements. It then searched each for a lower electronic state, with the spin free and the atoms held. The structures, the band edges, any change in a larger supercell and any hydrogen-like estimate are taken from the first calculation, so those aren't checked.", "levels_above_valence_band": {"(+1/0)": {"VASP_eV": 1.02, "dft_eV": 1.02, "difference_as_percent_of_the_gap": -0.6}, "(0/−1)": {"VASP_eV": 1.31, "dft_eV": 1.29, "difference_as_percent_of_the_gap": -1.3}}, "formation_energy_from_the_elements_in_mid_gap": {"VASP_eV": 2.28, "dft_eV": 2.27, "difference_as_percent": -0.4}, "search_by_charge": {"+1": "It found no state more than 0.05 eV lower.", "0": "It found no state more than 0.05 eV lower.", "−1": "It found no state more than 0.05 eV lower."}}}, "HSE06": {"method": {"name": "HSE06 supercell at one k-point, with the atoms relaxed from where r²SCAN+rVV10 left them after a search in PBEsol, and corrected for its size, with r²SCAN+rVV10's changes of energy in a larger supercell of 96 atoms at four k-points", "program": "Our DFT code, after the semilocal runs in VASP 6.6.1, with our own scripts for the search, the relaxations and the size correction", "known_error": "As it's run here, 19 levels of single donors were 0.10 eV from measured ones on average, or 32% of their mean depth. It gave no value for 1 more, which may be the harder ones. The tests of the method as it's run here weren't blind: the calculation, and our rules for which values count, were refined after results on those cases had been seen, though nothing was fitted to them. With an earlier build of VASP, no larger supercell and the atoms held, a blind test missed our pass mark on 20 donors, whose depths were 0.13 eV from measured ones on average (59% of the mean depth)."}, "values": {"host_band_gap_eV": 1.3, "stable_charges": [1, 0, -1], "transition_levels": [{"charges": "+1/0", "above_valence_band_eV": 0.93, "below_conduction_band_eV": 0.37}, {"charges": "0/-1", "above_valence_band_eV": 1.21, "below_conduction_band_eV": 0.08}], "capture_of_a_carrier": {"check_of_the_relaxation_energy": {"method": "r²SCAN+rVV10 in VASP, on its own structures, corrected for each cell's size", "in_the_first_supercell_at_one_k_point_eV": 0.05, "in_96_atoms_with_four_k_points_eV": 0.09}, "charge_before": 0, "captures": "hole", "zero_phonon_line_eV": 0.93, "relaxation_energy_eV": 0.11, "mean_phonon_energy_meV": 31, "huang_rhys_factor": 3.5, "classical_barrier_to_nonradiative_capture_eV": 1.58, "emission_peak_if_radiative_eV": 0.82, "emission_width_at_300_K_eV": 0.19}}}, "DD-RSH-CAM": {"method": {"name": "DD-RSH-CAM supercell at one k-point, with the atoms relaxed from where r²SCAN+rVV10 left them after a search in PBEsol, and corrected for its size, with r²SCAN+rVV10's changes of energy in a larger supercell of 96 atoms at four k-points", "program": "Our DFT code, after the semilocal runs in VASP 6.6.1, with our own scripts for the search, the relaxations and the size correction", "known_error": "As it's run here, 20 levels of single donors were 0.15 eV from measured ones on average, or 50% of their mean depth, and mostly too deep. The tests of the method as it's run here weren't blind: the calculation, and our rules for which values count, were refined after results on those cases had been seen, though nothing was fitted to them. With an earlier build of VASP, no larger supercell and the atoms held, a blind test missed our pass mark on 17 donors, whose depths were 0.19 eV from measured ones on average (79% of the mean depth)."}, "values": {"host_band_gap_eV": 1.32, "stable_charges": [1, 0, -1], "transition_levels": [{"charges": "+1/0", "above_valence_band_eV": 0.91, "below_conduction_band_eV": 0.41}, {"charges": "0/-1", "above_valence_band_eV": 1.18, "below_conduction_band_eV": 0.15}], "capture_of_a_carrier": {"check_of_the_relaxation_energy": {"method": "r²SCAN+rVV10 in VASP, on its own structures, corrected for each cell's size", "in_the_first_supercell_at_one_k_point_eV": 0.05, "in_96_atoms_with_four_k_points_eV": 0.09}, "charge_before": 0, "captures": "hole", "zero_phonon_line_eV": 0.91, "relaxation_energy_eV": 0.1, "mean_phonon_energy_meV": 30, "huang_rhys_factor": 3.4, "classical_barrier_to_nonradiative_capture_eV": 1.58, "emission_peak_if_radiative_eV": 0.81, "emission_width_at_300_K_eV": 0.18}}}}, "agreement": "The functionals r²SCAN+rVV10, HSE06 and DD-RSH-CAM agree that this defect can turn positive (a donor level) or negative (an acceptor level), and that it is stable at a charge of +1, 0 and −1. A level counts here however deep it is, and needn't dope the crystal. Of the levels that can be compared, (0/−1) differs most: r²SCAN+rVV10, HSE06 and DD-RSH-CAM put it 92%, 93% and 89% of the way up their gaps, and differ by 4% of the gap. These results aren't independent: the hybrids start from r²SCAN+rVV10's structures and spins, or from each other's, and try no other charge, and r²SCAN+rVV10 takes HSE06's band edges.", "formation_energy_from_the_elements_in_mid_gap": {"about": "The guest comes from its element at 0 K, and any atom that it replaces returns to its own, so no compound limits their chemical potentials. The Fermi level is in the middle of HSE06's gap, and each method has its own lowest charge there. The elements have r²SCAN's structures and magnetic orders in each method, but for weak moments and moves worth under 0.05 eV, and any change that r²SCAN found in a larger supercell is added in each. Unless it's noted otherwise, the r²SCAN and rev-vdW-DF2 values are VASP's, shifted by our DFT code's difference from it on single points in r²SCAN. The HSE06 value comes from the same code and supercells as its levels, with no dispersion forces. The rev-vdW-DF2 value comes from single points in VASP on r²SCAN's structures and spins, at each charge within 0.5 eV of the lowest in r²SCAN. HSE06's and rev-vdW-DF2's formation energies haven't been checked against measurements.", "r²SCAN+rVV10": {"program": "VASP, shifted towards our DFT code", "charge": 1, "energy_eV": 2.27}, "HSE06": {"program": "our DFT code", "charge": 1, "energy_eV": 2.27, "by_charge_with_fermi_level_at_valence_band_top_eV": {"+1": 1.62, "0": 2.55, "−1": 3.77}}, "rev-vdW-DF2": {"program": "VASP, shifted towards our DFT code", "charge": 1, "energy_eV": 2.21}, "agreement": {"on_the_sign": "they agree", "spread_eV": 0.06, "spread_as_percent_of_the_mean_size": 3}}, "explaining_quantities": {"about": "These are for the first supercell, and the charges that came out stable, except those whose energy is only an estimate. Each functional relaxes from the last one's structure, and stops once it's predicted to gain under 8 meV more (16 in r²SCAN, after its first step), so distances may be a few hundredths of an Å off its own minimum, or still the last one's. One k-point can split bonds that should be equal, by as much as 6% for a soft centre in a narrow gap, and so a splitting of that size doesn't show a real distortion. A guest's move off its site may be false too. Orbitals are Kohn–Sham ones at the supercell's one k-point, which misses the band edges, and count from that functional's own valence-band top with no correction for the cell's charge, so they aren't transition levels. The nearest atoms needn't all be bonded.", "host_band_edges_on_r²SCAN+rVV10's_structure_with_the_mean_potentials_aligned": {"r²SCAN+rVV10": {"valence_band_top_eV": 0.0, "conduction_band_bottom_eV": 1.03}, "HSE06": {"valence_band_top_eV": -0.29, "conduction_band_bottom_eV": 1.14}}, "host_static_permittivity_in_r²SCAN_principal_values": [5.9, 14.9, 14.9], "r²SCAN+rVV10": {"moments_and_shares": "within VASP's atomic spheres", "nearest_atoms_of_the_replaced_atom_Å": {"Mo": [2.4, 2.4, 2.4]}, "by_charge": {"+1": {"no_atom_moved_in_this_functional": true, "nearest_atoms_Å": {"Mo": [2.71, 2.71, 2.71], "S": [3.26, 3.26, 3.26, 3.26, 3.26, 3.26, 3.26, 3.26, 3.26]}, "guest_off_its_site_Å": 0.43, "largest_move_of_a_host_atom_Å": 0.11, "the_cell's_moment_μB": 0, "highest_filled_orbital": {"eV": -0.57, "percent_on_the_guest": 0}, "lowest_empty_orbital": {"eV": 0.92, "percent_on_the_guest": 7}}, "0": {"no_atom_moved_in_this_functional": true, "nearest_atoms_Å": {"Mo": [2.74, 2.75, 2.79], "S": [3.21, 3.22, 3.23, 3.24, 3.24, 3.25, 3.26, 3.27, 3.27]}, "guest_off_its_site_Å": 0.47, "largest_move_of_a_host_atom_Å": 0.09, "the_cell's_moment_μB": 1, "moment_on_the_guest_μB": 0.05, "highest_filled_orbital": {"eV": 0.76, "percent_on_the_guest": 8}, "lowest_empty_orbital": {"eV": 0.96, "percent_on_the_guest": 6}}, "-1": {"nearest_atoms_Å": {"Mo": [2.82, 2.82, 2.82], "S": [3.21, 3.21, 3.21, 3.24, 3.24, 3.25, 3.25, 3.25, 3.26]}, "guest_off_its_site_Å": 0.51, "largest_move_of_a_host_atom_Å": 0.09, "the_cell's_moment_μB": 2, "moment_on_the_guest_μB": 0.09, "highest_filled_orbital": {"eV": 0.76, "percent_on_the_guest": 8}, "lowest_empty_orbital": {"eV": 1.08, "percent_on_the_guest": 1}}}}, "HSE06": {"moments_and_shares": "Hirshfeld's and Voronoi's, in our DFT code", "nearest_atoms_of_the_replaced_atom_Å": {"Mo": [2.39, 2.39, 2.39]}, "by_charge": {"+1": {"no_atom_moved_in_this_functional": true, "nearest_atoms_Å": {"Mo": [2.7, 2.7, 2.7], "S": [3.26, 3.26, 3.26, 3.26, 3.26, 3.26, 3.29, 3.29, 3.29]}, "guest_off_its_site_Å": 0.43, "largest_move_of_a_host_atom_Å": 0.11, "the_cell's_moment_μB": 0, "highest_filled_orbital": {"eV": -0.64, "percent_on_the_guest": 1}, "lowest_empty_orbital": {"eV": 1.36, "percent_on_the_guest": 7}}, "0": {"nearest_atoms_Å": {"Mo": [2.72, 2.74, 2.82], "S": [3.23, 3.23, 3.24, 3.25, 3.26, 3.26, 3.28, 3.28, 3.28]}, "guest_off_its_site_Å": 0.47, "largest_move_of_a_host_atom_Å": 0.1, "the_cell's_moment_μB": 1, "moment_on_the_guest_μB": 0.09, "highest_filled_orbital": {"eV": 0.62, "percent_on_the_guest": 12}, "lowest_empty_orbital": {"eV": 1.39, "percent_on_the_guest": 7}}, "-1": {"nearest_atoms_Å": {"Mo": [2.82, 2.83, 2.83], "S": [3.22, 3.22, 3.23, 3.25, 3.25, 3.26, 3.26, 3.26, 3.26]}, "guest_off_its_site_Å": 0.51, "largest_move_of_a_host_atom_Å": 0.11, "the_cell's_moment_μB": 2, "moment_on_the_guest_μB": 0.18, "highest_filled_orbital": {"eV": 0.64, "percent_on_the_guest": 11}, "lowest_empty_orbital": {"eV": 1.57, "percent_on_the_guest": 1}}}}, "DD-RSH-CAM": {"moments_and_shares": "Hirshfeld's and Voronoi's, in our DFT code", "nearest_atoms_of_the_replaced_atom_Å": {"Mo": [2.39, 2.39, 2.39]}, "by_charge": {"+1": {"no_atom_moved_in_this_functional": true, "nearest_atoms_Å": {"Mo": [2.7, 2.7, 2.7], "S": [3.26, 3.26, 3.26, 3.26, 3.26, 3.26, 3.29, 3.29, 3.29]}, "guest_off_its_site_Å": 0.43, "largest_move_of_a_host_atom_Å": 0.11, "the_cell's_moment_μB": 0, "highest_filled_orbital": {"eV": -0.62, "percent_on_the_guest": 1}, "lowest_empty_orbital": {"eV": 1.37, "percent_on_the_guest": 7}}, "0": {"nearest_atoms_Å": {"Mo": [2.73, 2.74, 2.82], "S": [3.23, 3.23, 3.24, 3.25, 3.26, 3.26, 3.28, 3.28, 3.28]}, "guest_off_its_site_Å": 0.47, "largest_move_of_a_host_atom_Å": 0.1, "the_cell's_moment_μB": 1, "moment_on_the_guest_μB": 0.09, "highest_filled_orbital": {"eV": 0.58, "percent_on_the_guest": 12}, "lowest_empty_orbital": {"eV": 1.38, "percent_on_the_guest": 7}}, "-1": {"nearest_atoms_Å": {"Mo": [2.82, 2.83, 2.83], "S": [3.22, 3.22, 3.23, 3.25, 3.25, 3.26, 3.26, 3.26, 3.26]}, "guest_off_its_site_Å": 0.52, "largest_move_of_a_host_atom_Å": 0.11, "the_cell's_moment_μB": 2, "moment_on_the_guest_μB": 0.17, "highest_filled_orbital": {"eV": 0.58, "percent_on_the_guest": 12}, "lowest_empty_orbital": {"eV": 1.56, "percent_on_the_guest": 1}}}}}, "structure": {"host": {"relaxed_in": "r²SCAN+rVV10", "relaxed_by": "our DFT code", "cell": {"a": 3.175, "c": 18.585}, "sites": [["Mo", "3a", 0, 0, 0], ["S", "3a", 0, 0, 0.2497], ["S", "3a", 0, 0, 0.417]], "starting_structure": "a measured one from the Crystallography Open Database"}, "defect_in_r²SCAN+rVV10": {"supercell_vectors_Å": [[6.351, -3.667, -6.195], [0.0, 7.333, -6.195], [6.351, 3.667, 6.195]], "the_16_nearest_atoms_from_the_guest_by_charge_Å": {"+1": [["Mo", 0.0, -1.89, -1.95], ["Mo", -1.64, 0.95, -1.95], ["Mo", 1.64, 0.95, -1.95], ["S", 0.0, -1.86, 2.67], ["S", 3.23, 0.01, -0.42], ["S", -3.23, 0.01, -0.42], ["S", -1.61, 0.93, 2.67], ["S", 1.61, 0.93, 2.67], ["S", 1.61, -2.8, -0.42], ["S", -1.61, -2.8, -0.42], ["S", -1.62, 2.8, -0.42], ["S", 1.62, 2.8, -0.42], ["S", 0.0, 0.0, -3.43], ["Mo", -3.16, -1.83, -1.97], ["Mo", 3.16, -1.83, -1.97], ["Mo", 0.0, 3.65, -1.97]], "0": [["Mo", -1.63, 0.93, -1.99], ["Mo", 1.64, 0.93, -2.01], ["Mo", 0.01, -1.92, -2.03], ["S", -1.6, 0.9, 2.63], ["S", 1.61, 0.9, 2.63], ["S", 0.01, -1.88, 2.63], ["S", 1.62, 2.76, -0.46], ["S", -1.61, 2.77, -0.45], ["S", -3.22, -0.02, -0.47], ["S", 3.23, -0.02, -0.47], ["S", -1.59, -2.82, -0.47], ["S", 1.6, -2.82, -0.47], ["S", 0.0, -0.02, -3.49], ["Mo", 0.0, 3.63, -2.01], ["Mo", -3.16, -1.85, -2.01], ["Mo", 3.17, -1.85, -2.02]], "-1": [["Mo", 0.0, -1.91, -2.07], ["Mo", 1.67, 0.94, -2.07], ["Mo", -1.68, 0.94, -2.07], ["S", 1.6, 0.92, 2.62], ["S", -1.61, 0.92, 2.62], ["S", 0.0, -1.86, 2.62], ["S", 1.62, 2.76, -0.51], ["S", -1.62, 2.76, -0.51], ["S", 3.21, -0.01, -0.49], ["S", -3.22, 0.0, -0.49], ["S", 1.59, -2.79, -0.5], ["S", -1.59, -2.8, -0.5], ["S", 0.0, 0.0, -3.53], ["Mo", 0.0, 3.66, -2.04], ["Mo", 3.17, -1.84, -2.04], ["Mo", -3.17, -1.84, -2.04]]}}}, "notes": {"on all the methods": ["Charges from +1 to −3 were calculated, in a supercell of 48 atoms whose images lie 9.6 Å apart. There, at one mean-value k-point, away from Γ, VASP relaxed 46 defect structures with PBEsol, and then, with r²SCAN+rVV10, the best at each charge that the defect held. A relaxation stops, often at its first step in the second functional, once it is predicted to gain under 4 meV more in the first or 8 meV in the second (16 after its first step), and that gain is counted. One that runs out of steps may have up to 50 meV left. The size correction (after Kumagai and Oba) uses a static permittivity of 5.9 to 14.9 by axis. That correction takes the crystal as uniform, and served for the search's comparisons of sites, structures and spins in PBEsol and r²SCAN+rVV10, and for relaxation energies. For the formation energies and levels it was then replaced, in each functional and supercell, by a like correction for a Gaussian charge in a stack of dielectric slabs, one for each layer, with 0.7 Å of vacuum between them and the same overall permittivities. That includes a dipole across the nearest gap between layers, whose size was matched to the far atoms' potentials. None of the tests against measurements used the slabs. Of the structures in PBEsol, 12 began from random distortions on the reported site, at charges of +1, 0 and −1. Where PBEsol left other forms near the best there, the lowest few were relaxed in r²SCAN+rVV10 too. That stage found no clearly lower state that is counted. Each of two sites of S had its own search through the charges. The numbers here are for the site S2, on which the defect costs least in r²SCAN+rVV10, to within 0.05 eV, at a charge of 0.", "Each layer's mean position in its plane was held, since in a supercell one defect can make whole layers slide, as it couldn't in a large crystal.", "The levels on the other site are only for information, and are from r²SCAN+rVV10's energies in the first supercell, counted from HSE06's valence-band top. On S1 it costs 0.02 eV more in mid-gap, and has (+1/0) at 1.10 eV; (0/−1) at 1.21 eV.", "Only the nearest neighbours are listed, so longer bonds may be left out.", "An element's sites are numbered in the order in which the structure lists them.", "Every value leaves out spin–orbit coupling, which in r²SCAN+rVV10 narrows the host's gap by 0.03 eV (3%).", "The host was relaxed with its symmetry kept. On a coarser k-mesh that both codes took, VASP's gap with the supercell's PAW files differs from our DFT code's in HSE06 by +0.014 eV (+1.0%), and in DD-RSH-CAM by +0.005 eV (+0.4%).", "DD-RSH-CAM's share of exact exchange comes from the electronic permittivity in r²SCAN, and wasn't made self-consistent. Fitted to the screening in the random-phase approximation on r²SCAN's bands, its inverse range is 1.39 Å⁻¹.", "The search can still miss a lower structure. In 91 settled defects of a random sample, twelve further random starting structures at each charge that they held lowered the least energy at some Fermi level by over 0.1 eV in 11, in r²SCAN's first supercell. The median of those falls was 0.4 eV (17% of the gap), and the largest 1.9 eV. Counting unstable charges too, 27 of 424 states fell by over 0.1 eV. This record's values include no such further random structures.", "To scale any error here, 0.1 eV is 7% of this crystal's gap in HSE06. The tests and other runs of ours that the methods' notes cite mostly used earlier builds of the programs."], "on r²SCAN+rVV10": ["Aligned by the mean electrostatic potential, HSE06's valence-band top lies 0.29 eV below r²SCAN+rVV10's, and its conduction-band bottom 0.11 eV above r²SCAN+rVV10's, whose gap is 1.03 eV with the supercell's settings. Unless it is said below, a deep level stays put while those edges move, so its depth changes by that edge's shift.", "With r²SCAN+rVV10, VASP also relaxed the states that are stable or nearly so in a larger supercell, of 96 atoms whose images lie 12.7 Å apart, and corrected them likewise. That changed their energies by −0.02 eV at +1, +0.02 eV at 0 and +0.06 eV at −1. In that cell they and the perfect crystal were last relaxed with four k-points in place of one, which by itself changed their energies by up to 0.05 eV. The results include those changes, while the structures and the relaxation that follows a capture are the first cell's. Any other charge takes the change of the nearest one that was repeated. Counting from the valence-band top, the first cell alone gave (+1/0) at 0.99 eV; (0/−1) at 1.28 eV.", "At a charge of +1, it has 3 Mo at 2.71 Å and 9 S at 3.26 Å, where S had 3 Mo at 2.40 Å and 6 S at 3.18 Å, and lies 0.4 Å off the site. At a charge of 0, with one unpaired electron and 51% of the atoms' spin on two Mo, it has 3 Mo at 2.74 to 2.79 Å and 9 S at 3.21 to 3.27 Å, where S had 3 Mo at 2.40 Å and 6 S at 3.18 Å, and lies 0.5 Å off the site. At a charge of −1, with two unpaired electrons and 69% of the atoms' spin on three Mo, it has 3 Mo at 2.82 Å and 9 S at 3.21 to 3.26 Å, where S had 3 Mo at 2.40 Å and 6 S at 3.18 Å, and lies 0.5 Å off the site.", "At a charge of 0 the defect can capture a hole from the valence-band top, which frees 1.02 eV. The atoms then move, by 0.8 amu^½ Å in mass-weighted distance, and give 0.05 eV to phonons, so the emission peaks at 0.98 eV. They relax too little within the cell for the phonons' energy to be told from noise, but by a classical estimate the band is 0.12 eV wide at half its height at 300 K. As it came, that energy is 31 meV, for a Huang–Rhys factor of 1.6, which is only for information. The two states' parabolas cross 4.9 eV up, which is the classical barrier to capture without light. Any error in HSE06's gap passes into these energies. With so little relaxation the barrier can't be told from noise either. In our tests of an earlier version of this method in GaN, emission peaks were 0.15 to 0.9 eV too low, or 4 to 26% of its gap.", "With the Fermi level at the valence-band top, the formation energy is 7.40 eV at a charge of −3. By these runs that charge is never stable, and in a larger cell the defect may not keep it.", "I₂ is taken as no richer than at 1000 K and 1 bar, and all else is at 0 K.", "The supercell's shape and volume were held, and the strain around this I reaches its images, so the formation energies may be too high or too low.", "The level (0/−1) lies so near the conduction-band bottom that the charge −1 may not be stable.", "The chemical potentials rest on energies at 0 K in r²SCAN+rVV10, by our DFT code, of the elements, the host and any competing phases, each relaxed within its symmetry and searched for lower magnetic states in small cells. Those phases were picked from lists of known and predicted crystals by earlier calculations and learned potentials' estimates, so one may have been missed. Unmeasured cells that seem to be only the host with a little of the guest weren't counted."], "on HSE06": ["Our DFT code then relaxed the perfect cell and five of the defect's structures in HSE06, on the same lattice but without dispersion forces. The perfect cell's atoms moved by up to 0.02 Å, which gained 0.12 eV, and the defect's structures were given the same moves beforehand. The valence-band top and the gap of 1.30 eV are HSE06's by our DFT code for the crystal's own cell, whose atoms were relaxed likewise, but on a k-mesh and with its symmetry kept. That narrowed the gap by 0.13 eV.", "At each structure's end our DFT code searched for a lower electronic state, with the net spin free. The atoms were held in that search, so it can miss a state that is lower only once they have moved. At a charge of −3 it found a state 0.07 eV lower, with a net moment of 0.0 μB, which isn't counted, since a carrier is in a band or a wide orbital there, which gains too much by exchange with itself in so small a cell.", "With r²SCAN+rVV10, VASP also relaxed the states that are stable or nearly so in a larger supercell, of 96 atoms whose images lie 12.7 Å apart, and corrected them likewise. That changed their energies by −0.02 eV at +1, +0.02 eV at 0 and +0.06 eV at −1. In that cell they and the perfect crystal were last relaxed with four k-points in place of one, which by itself changed their energies by up to 0.05 eV. HSE06 wasn't run in that cell, and its energies at those charges are given the same changes. Any other charge takes the change of the nearest one that was repeated.", "As the Fermi level rises through the gap, the defect's charge goes from +1 to 0, then −1. (+1/0) lies 0.93 eV above the valence-band top and 0.37 eV below the conduction-band bottom. (0/−1) lies 1.21 eV above the valence-band top and 0.08 eV below the conduction-band bottom.", "Counting from the valence-band top, the study from r²SCAN+rVV10's energies, in HSE06's gap of 1.43 eV on r²SCAN's structure, has (+1/0) at 1.02 eV; (0/−1) at 1.31 eV.", "At a charge of +1, it has 3 Mo at 2.70 Å and 9 S at 3.26 to 3.29 Å, where S had 3 Mo at 2.39 Å and 6 S at 3.18 Å, and lies 0.4 Å off the site. At a charge of 0, with one unpaired electron and 52% of the atoms' spin on two Mo, it has 3 Mo at 2.72 to 2.82 Å and 9 S at 3.23 to 3.28 Å, where S had 3 Mo at 2.39 Å and 6 S at 3.18 Å, and lies 0.5 Å off the site. At a charge of −1, with two unpaired electrons and 68% of the atoms' spin on three Mo, it has 3 Mo at 2.82 Å and 9 S at 3.22 to 3.26 Å, where S had 3 Mo at 2.39 Å and 6 S at 3.18 Å, and lies 0.5 Å off the site.", "The defect's own relaxation in HSE06 gained 0.00 eV at +1, 0.02 eV at 0, 0.01 eV at −1 and 0.07 eV at −3.", "At a charge of 0 the defect can capture a hole from the valence-band top, which frees 0.93 eV. The atoms then move, by 1.1 amu^½ Å in mass-weighted distance, and give 0.11 eV to phonons, so the emission peaks at 0.82 eV. By the forces that set off that motion, the phonons' mean energy is 31 meV, and so the Huang–Rhys factor is 3.5. That makes the band 0.14 eV wide at half its height in the cold, and 0.19 eV at 300 K. The two states' parabolas cross 1.6 eV up, which is the classical barrier to capture without light. Any error in HSE06's gap passes into these energies. Stiff modes rule the phonons' mean energy, so the Huang–Rhys factor is a lower bound. This hybrid's light, as it's calculated here, wasn't checked against measurement.", "The level (0/−1) lies so near the conduction-band bottom that the charge −1 may not be stable."], "on DD-RSH-CAM": ["Our DFT code then relaxed the perfect cell and five of the defect's structures in DD-RSH-CAM, on the same lattice but without dispersion forces. The perfect cell's atoms moved by up to 0.02 Å, which gained 0.13 eV, and the defect's structures were given the same moves beforehand. The valence-band top and the gap of 1.32 eV are DD-RSH-CAM's by our DFT code for the crystal's own cell, whose atoms were relaxed likewise, but on a k-mesh and with its symmetry kept. That narrowed the gap by 0.13 eV. DD-RSH-CAM's share of exact exchange falls from 100% at short range to 8% at long range, which is the inverse of the crystal's electronic permittivity, and is half way between at 0.3 Å. Where a band edge is made of d levels whose shell isn't full, DD-RSH-CAM's gap can be far too wide: by 1 to 3 eV in the monoxides from MnO to NiO (Liu et al., 2020, J. Phys.: Condens. Matter 32, 015502). In our tests it is 0.7 eV too wide in TiO₂, whose shell is empty, and in LiCoO₂, whose cobalt has no moment, it is 6.5 eV where HSE06 gives 4.2.", "At each structure's end our DFT code searched for a lower electronic state, with the net spin free. The atoms were held in that search, so it can miss a state that is lower only once they have moved. At a charge of −3 it found a state 0.09 eV lower, with a net moment of 0.0 μB, which isn't counted, since the host's atoms take moments in it.", "With r²SCAN+rVV10, VASP also relaxed the states that are stable or nearly so in a larger supercell, of 96 atoms whose images lie 12.7 Å apart, and corrected them likewise. That changed their energies by −0.02 eV at +1, +0.02 eV at 0 and +0.06 eV at −1. In that cell they and the perfect crystal were last relaxed with four k-points in place of one, which by itself changed their energies by up to 0.05 eV. DD-RSH-CAM wasn't run in that cell, and its energies at those charges are given the same changes. Any other charge takes the change of the nearest one that was repeated.", "As the Fermi level rises through the gap, the defect's charge goes from +1 to 0, then −1. (+1/0) lies 0.91 eV above the valence-band top and 0.41 eV below the conduction-band bottom. (0/−1) lies 1.18 eV above the valence-band top and 0.15 eV below the conduction-band bottom.", "Counting from the valence-band top, the study from r²SCAN+rVV10's energies, in HSE06's gap of 1.4 eV, has (+1/0) at 1.02 eV; (0/−1) at 1.31 eV. That puts (+1/0) 0.40 eV and (0/−1) 0.11 eV below HSE06's conduction-band bottom.", "At a charge of +1, it has 3 Mo at 2.70 Å and 9 S at 3.26 to 3.29 Å, where S had 3 Mo at 2.39 Å and 6 S at 3.18 Å, and lies 0.4 Å off the site. At a charge of 0, with one unpaired electron and 53% of the atoms' spin on two Mo, it has 3 Mo at 2.73 to 2.82 Å and 9 S at 3.23 to 3.28 Å, where S had 3 Mo at 2.39 Å and 6 S at 3.18 Å, and lies 0.5 Å off the site. At a charge of −1, with two unpaired electrons and 67% of the atoms' spin on three Mo, it has 3 Mo at 2.83 Å and 9 S at 3.22 to 3.26 Å, where S had 3 Mo at 2.39 Å and 6 S at 3.18 Å, and lies 0.5 Å off the site.", "The defect's own relaxation in DD-RSH-CAM gained 0.00 eV at +1, 0.02 eV at 0, 0.01 eV at −1 and 0.04 eV at −3.", "At a charge of 0 the defect can capture a hole from the valence-band top, which frees 0.91 eV. The atoms then move, by 1.1 amu^½ Å in mass-weighted distance, and give 0.10 eV to phonons, so the emission peaks at 0.81 eV. By the forces that set off that motion, the phonons' mean energy is 30 meV, and so the Huang–Rhys factor is 3.4. That makes the band 0.13 eV wide at half its height in the cold, and 0.18 eV at 300 K. The two states' parabolas cross 1.6 eV up, which is the classical barrier to capture without light. Any error in DD-RSH-CAM's gap passes into these energies. Stiff modes rule the phonons' mean energy, so the Huang–Rhys factor is a lower bound. This hybrid's light, as it's calculated here, wasn't checked against measurement."]}, "run_times": ["HSE06 single point, with a search for lower states, in our DFT code, 2 runs (48 atoms): 56 to 139 s each on 8 vCPUs (AMD EPYC).", "HSE06 relaxation, with a search for lower states, in our DFT code, 6 runs (48 atoms): 68 to 1,821 s each on 8 vCPUs (AMD EPYC, Intel Xeon).", "HSE06 band edges of the host in our DFT code (3 atoms): 7 s on 16 vCPUs (AMD EPYC).", "HSE06 relaxation of the host's own cell in our DFT code (3 atoms): 12 s on 8 vCPUs (AMD EPYC).", "HSE06 band edges of the host in our DFT code (3 atoms): 26 s on 8 vCPUs (Intel Xeon).", "DD-RSH-CAM single point, with a search for lower states, in our DFT code, 2 runs (48 atoms): 73 to 165 s each on 8 vCPUs (AMD EPYC).", "DD-RSH-CAM relaxation, with a search for lower states, in our DFT code, 6 runs (48 atoms): 103 to 3,173 s each on 8 vCPUs (AMD EPYC, Intel Xeon).", "DD-RSH-CAM band edges of the host in our DFT code (3 atoms): 7 s on 16 vCPUs (AMD EPYC).", "DD-RSH-CAM relaxation of the host's own cell in our DFT code (3 atoms): 15 s on 8 vCPUs (Intel Xeon).", "DD-RSH-CAM band edges of the host in our DFT code (3 atoms): 17 s on 8 vCPUs (Intel Xeon).", "HSE06 single point of a reference in our DFT code, 2 runs (4 to 32 atoms): 17 to 44 s each on 8 vCPUs (AMD EPYC).", "r²SCAN+rVV10 single point, with a search for lower states, in our DFT code, 4 runs (48 atoms): 67 to 115 s each on 8 vCPUs (AMD EPYC, Intel Xeon).", "r²SCAN+rVV10 single point of a reference in our DFT code, 2 runs (4 to 32 atoms): 4 to 9 s each on 8 vCPUs (AMD EPYC, Intel Xeon)."]}